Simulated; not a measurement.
{"formula": "C3H10Br3NSn", "space_group": "P2_1", "property": "band gap", "method": {"name": "HSE06, without phonons or spin–orbit coupling, but for the values that name the coupling", "program": "dft", "known_error": ""}, "notes": ["The change that spin–orbit coupling makes to the gap is from HSE06 made self-consistent with it.", "If this is a halide perovskite, its gap with the coupling is far too narrow: in our tests by 0.5 eV with germanium, and in static cubic cells by 1.1 to 2.1 with tin and 1.5 with lead.", "Coordinates of k are in the reciprocal axes of the conventional cell."], "values": {"band_gap_eV": 3.22, "gap_type": "direct", "valence_top_at": "zone-boundary point k = (0.5, 0, −0.5)", "conduction_bottom_at": "zone-boundary point k = (0.5, 0, −0.5)", "least_direct_gap_eV": 3.22, "band_gap_with_spin_orbit_eV": 2.99, "least_direct_gap_with_spin_orbit_eV": 2.99}, "structure": {"cell": {"a": 6.172, "b": 12.323, "c": 6.41, "beta": 95.9}, "sites": [["N", "2a", 0.0297, -0.0023, 0.0862], ["H", "2a", 0.0816, 0.5521, 0.6328], ["H", "2a", 0.0814, 0.9278, 0.7958], ["H", "2a", 0.0645, 0.1505, 0.9484], ["H", "2a", 0.1682, 0.5008, 0.2003], ["H", "2a", 0.1289, 0.9425, 0.17], ["H", "2a", 0.1384, 0.3707, 0.0792], ["H", "2a", 0.2516, 0.4539, 0.7749], ["H", "2a", 0.2455, 0.5907, 0.8674], ["H", "2a", 0.2187, 0.1316, 0.1981], ["H", "2a", 0.3029, 0.0681, 0.9683], ["Sn", "2a", 0.4278, 0.774, 0.4926], ["C", "2a", 0.0546, 0.4451, 0.1147], ["C", "2a", 0.1512, 0.5255, 0.787], ["C", "2a", 0.1646, 0.0944, 0.0479], ["Br", "2a", -0.0114, 0.7652, 0.4464], ["Br", "2a", 0.423, 0.7893, 0.0731], ["Br", "2a", 0.419, 0.9906, 0.5386]], "relaxed_in": "r²SCAN+rVV10", "starting_structure": "a measured one from the Crystallography Open Database"}, "ground_state": {"method": "r²SCAN+rVV10", "program": "dft", "energy_above_hull_meV_per_atom": 67, "band_gap_eV": 2.81, "band_gap_with_spin_orbit_eV": 2.6, "magnetic_order": "none"}, "notes_on_the_results": {"notes": ["The remaining notes are on the crystal's structure and ground state.", "Its volume ends 7% smaller than in the measured structure from which it began. The calculation leaves out thermal and zero-point expansion."]}, "run_times": {"this_property": ["HSE06 single point with band energies, 2 runs (36 atoms): 14 s (8 k-points, bands at 2 k-points) and 19 s (18 k-points, bands at 5 k-points) on 16 vCPUs (AMD EPYC).", "HSE06+SOC single point with band energies (36 atoms, 8 k-points, bands at 2 k-points): 1.8 min on 16 vCPUs (AMD EPYC).", "Together these used 37 vCPU-minutes."]}}